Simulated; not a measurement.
{"step": "RhCl(PF3)2* + AlI3* → Rh(PF3)2* + AlClI3*", "face": "RhAl(110)", "about": "Part of a network of reactions for the thermal atomic layer deposition of RhAl on itself. The slab was cut from the crystal at rev-vdW-DF2's lattice (a = 2.990 Å), and is 6.4 Å thick, with its lowest 50% of atoms held and Al and Rh outermost. In rev-vdW-DF2 it had the lowest surface energy of 8 endings of 5 low-index faces that aren't polar, each in its smallest cell, at chemical potentials midway between those of the film's equilibria with its two neighbouring solids. In rev-vdW-DF2's tests of this slab with Cl, CO and an adatom, a finer k-mesh than the energies' moved an energy of adsorption by up to 0.04 eV (2.3%), a wider cell (where the site was the same) by 0.009 eV (0.5%), and more held layers by 0.06 eV (3.7%), where the percentages are of those energies' mean size.", "method": "Plane-wave PAW DFT in our DFT code. rev-vdW-DF2 made the structures and vibrations, from starts that learned potentials proposed, and r²SCAN+rVV10, optB88-vdW and RPBE are single points on those structures. optB88-vdW is close kin to rev-vdW-DF2, so their agreement shows little, and RPBE has no dispersion, so it binds large fragments too weakly. A star marks what is adsorbed. Each fragment is alone in its cell on a clean face, where a film that grows is crowded and rough. Energies are electronic, with no zero-point energy unless they say so. The slab is Al56Rh56, with its lowest 56 atoms held, in a cell of 1.77 nm² by 25 Å, with a dipole correction. Its k-mesh is 2×2 shifted for structures and 2×2 shifted for energies, which are extrapolated from a Gaussian smearing of 0.2 eV. Each energy had a search for lower electronic states. rev-vdW-DF2's also tested for a magnet, and the other methods have spin only where it found one. Wavenumbers are with the slab held still, so by the reduced mass the stretch of a bond to one of its atoms is too low, by up to about half where that atom is much the lighter. Reactants and products are each at their lowest found, and apart, from runs that aren't among those timed here. For a metal complex that any cycle doses, a whole silane, H2, O2, O3 and N2O, that is only among the forms in which it lands from the gas. Atoms count as bonded within 1.22 times the sum of their covalent radii plus 0.1 Å, and hollows of different stacking aren't told apart.", "search": "The learned potential PET-MAD began 36 scans and 80 guesses with the bonds half made, and refined the lowest. A second search began from a low pose of RhCl(PF3)2* that DFT had relaxed. DFT tried 2 of the lowest paths, and a lower one may exist. Moves between sites and conformers are taken to be faster than the step. One calculator jumped between all these structures, which is the likely cause of any warning on its trajectory's energy.", "known_errors": ["Against 15 barriers of small molecules on Ru, Rh, Ir and NiAl, derived from measurements (three are those of functionals that match molecular beams, one of them RPBE), the mean absolute error was 0.41 eV (46% of the mean size) in rev-vdW-DF2, 0.50 (55%) in r²SCAN+rVV10, 0.35 (39%) in optB88-vdW and 0.16 (18%) in RPBE. On average rev-vdW-DF2 put the 7 from the gas 0.56 eV (77%) too low, the 5 splittings on the surface 0.29 eV (31%) too low and the 3 recombinations 0.28 eV (22%) too high. In rev-vdW-DF2, 29 differences between them of over 0.2 eV (0.87 on average) were 58% off, and 86% had the right sign. So rev-vdW-DF2 missed our pass mark (0.2 eV and 25%, with differences under 50% off and 85% right in sign). RPBE met it. Trends between faces are barely tested. No measured case had a halogen, a precursor or a large ligand, or was on Mo or a silicide.", "In all 26 whole reactions that were checked against tabulated enthalpies (of metal halides, carbonyls and RuO₄), all four methods put the way from the gaseous precursor to the film too far uphill, by a mean 1.6 to 1.9 eV a molecule (47% to 57% of the mean size). Their spread doesn't show this error, and how it's shared among the steps is unknown.", "A random 162 steps were searched again on PET-MAD alone, about three times as hard and from another seed. In rev-vdW-DF2 its top was over 0.1 eV lower (about 14% of a typical barrier) in 24, and that much higher in 11. Only 10 of the lower ones were converged saddles that lead to the products, and those were at most 0.5 eV lower.", "As a test of the program alone, VASP made r²SCAN+rVV10 single points on the same structures for 1099 steps of smaller fragments without spin. Its barriers differed from our DFT code's by a mean 0.004 eV (0.6% of their mean size), and by at most 0.03."], "outcome": "On the lowest proposed path DFT couldn't converge this step's saddle, so the barrier is only an estimate, which may be too high or too low. The top is no stationary point: DFT relaxed it with its reacting coordinates held where PET-MAD's path was highest, and with springs on any other bond within the adsorbate that was about to part. Its distances from the slab were held too, as a first relaxation slid away from that point or was otherwise unsound. ", "reaction_energy_eV": {"rev-vdW-DF2": -0.46, "r²SCAN+rVV10": -0.51, "optB88-vdW": -0.51, "RPBE": -0.66, "range": "0.20 eV, 37% of their mean size (0.05 eV without RPBE)", "signs": "agree"}, "in_rev-vdW-DF2": {"apart": {"RhCl(PF3)2*": "Rh to 2 Al and 2 Rh; Cl to 1 Rh", "AlI3*": "Al to 2 Al and 1 Rh; I to 1 Rh (×3)", "AlClI3*": "I to 1 Rh (×2); I to 1 Al and 2 Rh", "Rh(PF3)2*": "Rh to 2 Al and 2 Rh"}, "at_the_top": {"bonds_to_the_slab_Å": {"Rh1–Al(s)": [2.48, 2.5], "Rh1–Rh(s)": [2.85, 2.96], "Cl2–Al(s)": [2.44, 2.74], "Cl2–Rh(s)": [2.47], "Al11–Rh(s)": [2.35], "Al11–Al(s)": [2.97, 3.08], "I12–Rh(s)": [3.06], "I13–Rh(s)": [2.85], "I14–Rh(s)": [2.79], "I14–Al(s)": [3.15]}, "own_bonds_Å": {"Rh1–P4": 2.19, "F3–P4": 1.58, "P4–F5": 1.59, "P4–F6": 1.59, "Rh1–P8": 2.2, "F7–P8": 1.6, "P8–F9": 1.58, "P8–F10": 1.59, "Al11–I12": 2.64, "Al11–I13": 2.74, "Al11–I14": 2.82}, "bader_charge_e": -1.3, "bader_charges_e": {"Rh1": -0.81, "Cl2": -0.7, "F3": -0.79, "P4": 2.36, "F5": -0.82, "F6": -0.81, "F7": -0.81, "P8": 2.33, "F9": -0.79, "F10": -0.81, "Al11": 1.79, "I12": -0.52, "I13": -0.47, "I14": -0.44}, "work_function_eV": {"clean": 5.02, "with_it": 5.08}, "d_band_centre_of_the_bonded_atoms_when_clean_eV": -1.62, "largest_move_of_a_slab_atom_Å": 0.16, "wavenumbers_cm-1": "4i 9 21 24 31 32 33 45 46 51 60 65 70 73 80 85 87 99 120 140 144 167 194 197 199 231 249 257 262 326 331 332 344 359 473 485 747 766 778 786 797 836", "structure_Å": "Rh1 0.00 0.00 1.87; Cl2 -1.98 3.00 1.88; F3 -0.53 -1.56 4.64; P4 -0.67 -1.71 3.07; F5 0.05 -3.12 2.97; F6 -2.16 -2.25 3.06; F7 3.15 -0.01 2.80; P8 1.74 0.70 3.04; F9 1.73 0.52 4.61; F10 2.27 2.20 3.03; Al11 -5.74 3.09 2.03; I12 -4.51 5.25 2.91; I13 -8.27 2.30 2.75; I14 -4.58 0.57 2.52; Al(s) 1.19 1.01 -0.06; Al(s) -1.42 -0.83 -0.01; Rh(s) -1.27 1.76 -0.13; Rh(s) 1.13 -1.67 -0.14; Al(s) -1.35 4.46 0.03; Al(s) -3.78 2.67 -0.16; Al(s) -6.24 0.96 -0.13; Rh(s) -6.20 3.55 -0.23; Rh(s) -3.86 5.31 -0.08; Rh(s) -8.62 1.86 -0.05; Rh(s) -3.83 0.07 -0.12"}}, "notes": ["Whatever has over nine atoms other than H is in a wider cell than the rest. Each energy is taken against its own cell's clean slab.", "Past the top further bonds part, to give Rh(PF3)2* + AlCl* + 3 I*, so the path doesn't end at the equation's products, and any backward rate follows only from detailed balance."], "run_times": ["a search for a fragment's poses with the learned potential PET-MAD (122 atoms): 1,230 s on 16 vCPUs (AMD EPYC).", "a search for a step's saddles with the learned potential PET-MAD, 2 runs (126 atoms): 3,318 to 5,429 s each on 16 vCPUs (Intel Xeon).", "rev-vdW-DF2 search for a saddle and its ends in our DFT code, with the learned potential PET-MAD choosing the steps, 2 runs (126 atoms): 938 to 11,185 s each on 16 vCPUs (AMD EPYC, Intel Xeon).", "rev-vdW-DF2 relaxation of a slab in our DFT code (112 atoms): 67 s on 16 vCPUs (AMD EPYC).", "rev-vdW-DF2 single point on a slab in our DFT code, with a search for lower electronic states, 3 runs (112 to 126 atoms): 44 to 806 s each on 16 vCPUs (AMD EPYC).", "r²SCAN+rVV10 single point on a slab in our DFT code, with a search for lower electronic states, 2 runs (112 to 126 atoms): 207 to 246 s each on 16 vCPUs (AMD EPYC).", "optB88-vdW single point on a slab in our DFT code, with a search for lower electronic states, 2 runs (112 to 126 atoms): 50 to 58 s each on 16 vCPUs (AMD EPYC).", "RPBE single point on a slab in our DFT code, with a search for lower electronic states, 2 runs (112 to 126 atoms): 45 to 93 s each on 16 vCPUs (AMD EPYC, Intel Xeon).", "rev-vdW-DF2 relaxation of a held top in our DFT code, with the learned potential PET-MAD choosing the steps (126 atoms): 199 s on 16 vCPUs (AMD EPYC).", "rev-vdW-DF2 force constants of an adsorbate by finite differences in our DFT code, 3 runs (126 atoms): 935 to 2,517 s each on 16 vCPUs (AMD EPYC, Intel Xeon)."]}